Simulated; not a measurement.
{"formula": "C5H8O3S", "space_group": "P-1", "property": "orbital make-up of the electronic states", "method": {"name": "r²SCAN+rVV10, with Löwdin's projections of the states", "program": "our DFT code", "known_error": "In our tests on 61 crystals, our DFT code and VASP agreed within 0.05 eV on a centre and 1 point on a share nine times in ten, but another choice of orbitals often changes a share by 10 to 60% of itself, and typically moves a centre by 0.1 eV, or by 0.3 for an early metal's d and 0.7 for a metal's p."}, "notes": ["Our DFT code projects the states on free atoms' orbitals, made orthogonal by Löwdin's method, and our own script averages over energy, so counts and shares are approximate.", "A shell's centre is the mean energy of the middle 80% of its filled states, over all its element's atoms, and its marks are the means around their 10% and 90% points. Its count includes its share of the bonds, so a formally empty shell has one too.", "What a shell has below the lowest energy that is counted, as in the 2s bands of N, O and F, is left out, so its count can be short.", "Energies are from the valence-band top, and states are counted down to −12 eV. A shell may have gaps between its marks, so its centre is a mean and needn't be a level. Weight in a distant band can pull a mark far out, and the centre too.", "The shares of the highest filled and the lowest empty state are means over any states that are degenerate with them. Those within 0.3 eV can differ, since a flatter band nearby can outweigh that state.", "The rest of the states lies in shells that aren't named, such as most elements' outer s, or in no orbital, as between the atoms.", "The remaining notes are on the crystal's structure and ground state.", "In a crystal of molecules, the gap in r²SCAN+rVV10 was typically 35 to 45% narrower than by G₀W₀ in our tests."], "structure": {"cell": {"a": 5.592, "b": 5.684, "c": 10.498, "alpha": 104.92, "beta": 91.83, "gamma": 107.51}, "sites": [["C", "2i", 0.081, 0.407, 0.1501], ["C", "2i", 0.1698, 0.9043, 0.6653], ["C", "2i", 0.2004, 0.756, 0.8725], ["C", "2i", 0.1948, 0.5093, 0.2953], ["C", "2i", 0.2514, 0.9776, 0.8131], ["H", "2i", 0.1018, 0.6348, 0.3555], ["H", "2i", 0.1002, 0.5746, 0.114], ["H", "2i", 0.1924, 0.2994, 0.0923], ["H", "2i", 0.2076, 0.0718, 0.6273], ["H", "2i", 0.268, 0.8291, 0.9782], ["H", "2i", 0.2575, 0.7671, 0.611], ["H", "2i", 0.3105, 0.6337, 0.826], ["H", "2i", 0.3971, 0.6103, 0.3058], ["O", "2i", 0.2292, 0.3506, 0.5104], ["O", "2i", 0.2851, 0.0801, 0.2935], ["O", "2i", 0.3462, 0.2014, 0.8756], ["S", "2i", 0.1617, 0.2537, 0.3674]], "relaxed_in": "r²SCAN+rVV10", "starting_structure": "a measured one from the Crystallography Open Database"}, "values": {"filled_shells": {"C 2p": {"electrons_per_atom": 2.9, "centre_eV": -4.87, "lower_mark_eV": -8.5, "upper_mark_eV": -2.0}, "H 1s": {"electrons_per_atom": 0.7, "centre_eV": -5.01, "lower_mark_eV": -9.2, "upper_mark_eV": -2.4}, "O 2p": {"electrons_per_atom": 4.7, "centre_eV": -3.32, "lower_mark_eV": -6.6, "upper_mark_eV": -0.7}, "S 3p": {"electrons_per_atom": 1.6, "centre_eV": -6.61, "lower_mark_eV": -9.5, "upper_mark_eV": -4.1}}, "shares_within_0.3_eV_of_the_valence_band_top_percent": {"O 2p": 70, "C 2p": 24, "H 1s": 2, "the rest": 4}, "shares_within_0.3_eV_of_the_conduction_band_bottom_percent": {"C 2p": 50, "O 2p": 31, "H 1s": 8, "S 3p": 3, "the rest": 7}, "shares_of_the_highest_filled_state_percent": {"O 2p": 69, "C 2p": 25, "H 1s": 2, "the rest": 3}, "shares_of_the_lowest_empty_state_percent": {"C 2p": 49, "O 2p": 31, "H 1s": 8, "S 3p": 3, "the rest": 9}}, "ground_state": {"method": "r²SCAN+rVV10", "program": "our DFT code", "energy_above_hull_meV_per_atom": 195, "magnetic_order": "none"}, "notes_on_the_results": {"notes": ["The remaining notes are on the crystal's structure and ground state.", "Its volume ends 6% smaller than in the measured structure from which it began. The calculation leaves out thermal and zero-point expansion."]}, "run_times": {"this_property": ["Our DFT code, r²SCAN+rVV10 single point with density of states (34 atoms, 75 k-points, 726-point k-mesh for the density of states): 43 s on 16 vCPUs (AMD EPYC)."]}}